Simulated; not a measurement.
{"step": "Ru(acac)2(CO)2* → Ru(CH3C(O)CC(CH3)O)(acac)(CO)2* + H*", "covered_by": "C2H5*, 7 in the cell, or 4.3 a nm²", "abbreviations": {"acac": "acetylacetonate, C5H7O2"}, "face": "RuAl(100)", "about": "Part of a network of reactions for the thermal atomic layer deposition of RuAl on itself. The slab was cut from the crystal at rev-vdW-DF2's lattice (a = 2.993 Å), and is 8.8 Å thick, with its lowest 57% of atoms held and Al outermost. In rev-vdW-DF2 it had the lowest surface energy of 8 endings of 5 low-index faces that aren't polar, each in its smallest cell, at chemical potentials midway between those of the film's equilibria with its two neighbouring solids. In rev-vdW-DF2's tests of this slab with Cl, CO and an adatom, a finer k-mesh than the energies' moved an energy of adsorption by up to 0.02 eV (0.9%), a wider cell (where the site was the same) by 0.02 eV (0.9%), and more held layers by 0.02 eV (1.2%), where the percentages are of those energies' mean size.", "method": "Plane-wave PAW DFT in our DFT code. rev-vdW-DF2 made the structures and vibrations, from starts that learned potentials proposed, and r²SCAN+rVV10, optB88-vdW and RPBE are single points on those structures. optB88-vdW is close kin to rev-vdW-DF2, so their agreement shows little. RPBE has no dispersion, so it binds large fragments too weakly, to the slab and to each other. A star marks what is adsorbed. Energies are electronic, with no zero-point energy unless they say so. PET-MAD ran with D3 dispersion. The slab is Al72Ru54, with its lowest 72 atoms held, in a cell of 1.61 nm² by 27.5 Å, with a dipole correction. Its k-mesh is 2×2 shifted for structures and 3×3 for energies, which are extrapolated from a Gaussian smearing of 0.2 eV. Each energy had a search for lower electronic states. rev-vdW-DF2's also tested for a magnet, and the other methods have spin only where it found one. In a bond or a structure the slab's atoms are marked (s) and the layer's (l), and z is from the slab's highest atom under the layer alone. Atoms count as bonded within 1.22 times the sum of their covalent radii plus 0.1 Å, and hollows of different stacking aren't told apart. Wavenumbers are with the slab held still, so by the reduced mass the stretch of a bond to one of its atoms is too low, by up to about half where that atom is much the lighter. The layer is held still too, so the stretch of a heavy atom's bond to one of its light atoms can be several times too low. The layer's copies are spectators, and whatever the equation names is added to them. Every structure has that same count, which stay whole on the slab but are arranged anew, and its energy is taken against the layer alone, as its own search arranged it, which needn't be the lowest way. What is added can squeeze the spectators into the rest of a small cell, which can cost more than on a wide face at this coverage. Only a metal atom that is added, bare or in a complex, may bond to spectators, and not if one of its ligands is their like. Any other bond to one counts as another species, and so as another step. Whether such a layer would form, or last at a process's temperature, isn't tested here. Each reactant and product is at its lowest found, in a cell of its own with the whole layer. But Ru(acac)2(CO)2* was sought by landing the free molecule, so a lower form may lie behind a barrier. A path may pass through such a form, and the values still count from the given one.", "the_layer_alone_in_rev-vdW-DF2": {"copies_by_their_bonds": {"C to 1 Al": 7}}, "search": "The learned potential PET-MAD began 18 scans and 40 guesses with the bonds half made, tried tops in 80 further arrangements of the spectators, and refined the lowest. A further search put DFT's top on the clean face among the spectators. DFT tried only the lowest few paths, and a lower one may exist. Moves between sites, of the spectators too, are taken to be faster than the step.", "known_errors": ["Against 15 barriers of small molecules on Ru, Rh, Ir and NiAl, derived from measurements (three are those of functionals that match molecular beams, one of them RPBE), the mean absolute error was 0.41 eV (46% of the mean size) in rev-vdW-DF2, 0.50 (55%) in r²SCAN+rVV10, 0.35 (39%) in optB88-vdW and 0.16 (18%) in RPBE. On average rev-vdW-DF2 put the 7 from the gas 0.56 eV (77%) too low, the 5 splittings on the surface 0.29 eV (31%) too low and the 3 recombinations 0.28 eV (22%) too high. In rev-vdW-DF2, 29 differences between them of over 0.2 eV (0.87 on average) were 58% off, and 86% had the right sign. So rev-vdW-DF2 missed our pass mark (0.2 eV and 25%, with differences under 50% off and 85% right in sign). RPBE met it. Trends between faces are barely tested. No measured case had a halogen, a precursor or a large ligand, or was on Mo or a silicide.", "In all 26 whole reactions that were checked against tabulated enthalpies (of metal halides, carbonyls and RuO₄), all four methods put the way from the gaseous precursor to the film too far uphill, by a mean 1.6 to 1.9 eV a molecule (47% to 57% of the mean size). Their spread doesn't show this error, and how it's shared among the steps is unknown.", "That check is of clean faces. Among spectators only two values were checked, water's binding among O on Ru and CO's barrier to burning among O on Rh (with 0.44 of a layer, against the measured 0.5), and the mean absolute error was 0.18 eV (20% of the mean size) in rev-vdW-DF2, 0.33 (37%) in r²SCAN+rVV10, 0.18 (21%) in optB88-vdW and 0.27 (30%) in RPBE. These are too few for a pass.", "A lower arrangement may exist. A fragment that is no step's reactant has seldom had such a start.", "Of 161 random states and tops on covered faces, a search twice as long from another seed found one lower by over 0.1 eV for 29 (18%), by 1.12 eV at most, and only a higher one for 25. It found one for 1 of the 2 that had none.", "In 14 random cases with no spin in the narrower cells, VASP's r²SCAN+rVV10 gave the saddles' heights over their two ends within 0.008 eV of this program's on average (1.0% of their mean size), and 0.04 eV at worst."], "outcome": "The top is a saddle that was converged on DFT's forces, with a negative curvature along its mode. DFT relaxations from its two sides gave the structures before and after it. Those could stop at 0.05 eV/Å, so either may be a shelf and no true minimum.", "top_above_the_reactants_eV": {"covered": {"rev-vdW-DF2": 0.45, "r²SCAN+rVV10": 0.43, "optB88-vdW": 0.48, "RPBE": 0.55, "range": "0.12 eV, 25% of their mean size (0.05 eV without RPBE)"}, "clean": {"rev-vdW-DF2": 1.28, "r²SCAN+rVV10": 1.38, "optB88-vdW": 1.5, "RPBE": 1.65}}, "top_above_the_free_molecule_eV": {"covered": {"rev-vdW-DF2": -1.17, "r²SCAN+rVV10": -1.33, "optB88-vdW": -1.49, "RPBE": 3.38, "range": "4.87 eV, 264% of their mean size (0.32 eV without RPBE)", "signs": "differ, but only by RPBE's"}, "clean": {"rev-vdW-DF2": -3.23, "r²SCAN+rVV10": -3.08, "optB88-vdW": -3.36, "RPBE": -0.55}}, "rise_of_the_top_from_the_clean_face_eV": {"rev-vdW-DF2": 2.06, "r²SCAN+rVV10": 1.75, "optB88-vdW": 1.87, "RPBE": 3.93, "range": "2.18 eV, 91% of their mean size (0.31 eV without RPBE)", "signs": "agree"}, "rates": {"about": "By transition-state theory, at kT/h over the highest in free energy of the top and the two sides, with no tunnelling, diffusion or count of equivalent paths. Where two fragments meet, a constant is per site, and is to be multiplied by both coverages. The adsorbate's atoms vibrate harmonically on a rigid slab, with imaginary modes and those under 50 cm⁻¹ raised to that, which understates the entropy of what is loosely bound. They leave out the layer's own vibrations and the entropy of its arrangements. The products apart have no energy here, so no rise to them is counted.", "°C": [200, 300, 400], "forward": {"rev-vdW-DF2_zero_point_change_to_the_top_eV": -0.17, "rev-vdW-DF2_prefactor_over_the_top_at_300_°C_per_s": "7.3e+12", "log10_rate_constant_per_s": {"rev-vdW-DF2": [9.9, 10.5, 10.9], "r²SCAN+rVV10": [10.0, 10.6, 11.0], "optB88-vdW": [9.6, 10.2, 10.7], "RPBE": [8.8, 9.6, 10.1], "range": [1.2, 1.0, 0.9], "range_without_RPBE": [0.4, 0.4, 0.3]}}, "from_the_gas": {"about": "Of an ideal gas that is trapped at every collision, and then either leaves or takes this step, on 15 sites a nm². It assumes a free way to where the path begins, which may be a ready hole in the layer, so the real chance may be orders of magnitude lower.", "collisions_per_site_and_s_at_10_Pa": [4300.0, 3900.0, 3600.0], "log10_chance_per_collision_if_the_way_in_is_free": {"rev-vdW-DF2": [0.0, 0.0, -0.1], "r²SCAN+rVV10": [0.0, 0.0, 0.0], "optB88-vdW": [0.0, 0.0, 0.0], "RPBE": [-43.9, -37.9, -33.6], "range": [43.9, 37.9, 33.6], "range_without_RPBE": [0.0, 0.0, 0.1]}}}, "in_rev-vdW-DF2": {"apart": {"Ru(acac)2(CO)2*": "O to 1 Al (×4); C to 1 Al"}, "along_the_path": {"before": {"eV_against_the_top_on_the_structures_mesh": -0.45, "parting_C22–H23_Å": 1.11, "bonded": "O to 1 Al (×4); C to 1 Al"}, "top": {"eV_against_the_top_on_the_structures_mesh": 0.0, "parting_C22–H23_Å": 1.52, "bonded": "O to 1 Al (×4); C to 1 Al; H to 1 Al and 1 Ru"}, "after": {"eV_against_the_top_on_the_structures_mesh": -0.28, "parting_C22–H23_Å": 2.2, "bonded": "O to 1 Al (×4); C to 1 Al; H to 1 Ru"}}, "at_the_top": {"bonds_to_the_slab_Å": {"O7–Al(s)": [1.86], "O15–Al(s)": [1.85], "O21–Al(s)": [1.81], "C22–Al(s)": [2.15], "H23–Ru(s)": [1.92], "H23–Al(s)": [2.0], "O29–Al(s)": [1.88]}, "own_bonds_Å": {"C2–C6": 1.5, "C6–O7": 1.31, "Ru1–C8": 2.28, "C6–C8": 1.41, "Ru1–C10": 2.47, "C8–C10": 1.44, "C10–C11": 1.5, "C10–O15": 1.32, "C16–C20": 1.5, "C20–O21": 1.31, "C20–C22": 1.39, "Ru1–C24": 2.19, "C22–C24": 1.46, "C24–C25": 1.5, "Ru1–O29": 2.14, "C24–O29": 1.41, "Ru1–C30": 1.84, "C30–O31": 1.17, "Ru1–C32": 1.85, "C32–O33": 1.16}, "bader_charge_e": -3.07, "bader_charges_e": {"Ru1": 0.76, "C2": 0.02, "C6": 0.67, "O7": -1.32, "C8": -0.21, "C10": 0.62, "C11": 0.03, "O15": -1.31, "C16": 0.01, "C20": 0.68, "O21": -1.34, "C22": -0.56, "C24": 0.39, "C25": 0.03, "O29": -1.25, "C30": 0.86, "O31": -1.12, "C32": 0.9, "O33": -1.12}, "work_function_eV": {"the_layer_alone": 4.21, "with_it": 4.47}, "wavenumbers_cm-1": "1108i 33 52 64 86 94 102 107 117 125 136 146 155 167 183 190 198 204 220 234 236 249 252 261 265 271 312 318 344 378 383 412 446 459 460 465 485 493 508 515 542 548 581 582 602 604 608 622 769 774 866 906 930 959 961 980 987 988 993 1001 1004 1015 1039 1112 1208 1236 1276 1302 1306 1335 1341 1342 1354 1392 1393 1403 1405 1409 1413 1418 1427 1442 1473 1505 1910 1970 2821 2883 2952 2952 2970 2990 2997 2998 3024 3054 3059 3065 3086", "to_the_nearest_spectators_Å": ["H13–H(l) 2.06", "H18–H(l) 2.17", "O7–H(l) 2.21"], "structure_Å": "Ru1 0.00 0.00 3.47; C2 -2.07 -2.78 3.96; H3 -2.67 -3.67 3.71; H4 -1.23 -3.08 4.60; H5 -2.72 -2.10 4.52; C6 -1.60 -2.16 2.68; O7 -2.51 -1.93 1.77; C8 -0.27 -1.93 2.28; H9 -0.26 -1.63 1.22; C10 1.09 -2.08 2.71; C11 1.64 -2.61 4.01; H12 2.42 -1.93 4.39; H13 2.13 -3.58 3.82; H14 0.88 -2.74 4.78; O15 1.98 -1.98 1.74; C16 -3.62 0.65 3.81; H17 -2.70 0.84 4.36; H18 -4.41 1.32 4.20; H19 -3.98 -0.37 3.98; C20 -3.47 0.90 2.34; O21 -4.52 0.57 1.63; C22 -2.33 1.40 1.73; H23 -2.27 0.57 0.46; C24 -1.02 1.59 2.36; C25 -0.78 2.95 2.95; H26 0.23 3.09 3.35; H27 -0.96 3.72 2.17; H28 -1.51 3.14 3.74; O29 0.04 1.04 1.60; C30 -0.60 -0.48 5.15; O31 -0.99 -0.71 6.22; C32 1.17 1.07 4.43; O33 1.92 1.63 5.12; Al(s) -2.46 -1.82 -0.09; Al(s) 1.88 -1.79 -0.09; Al(s) -4.60 0.40 -0.16; Al(s) -2.44 2.48 -0.13; Ru(s) -2.39 0.31 -1.44; Al(s) -0.17 0.45 -0.18; H(l) 1.90 -4.49 1.98; H(l) -5.02 3.37 3.80; H(l) -4.51 -2.16 2.70"}}, "notes": ["Ru(acac)2(CO)2* is bound differently on the clean face (O to 1 Al (×4); C to 1 Al), so the two faces' values are of unlike states.", "In RPBE the reactant lies above the free molecule at this structure, so barriers and rates from that state mean little there."], "doubts": ["The barrier to getting through the layer from the gas has no estimate here, and may be what limits this step."], "run_times": ["a search for a fragment's layers with the learned potential PET-MAD (252 atoms): 12,454 s on 16 vCPUs (Intel Xeon).", "anneals by molecular dynamics, and relaxations with a learned potential, and not DFT (175 atoms): 81 s on one shared H100.", "relaxations with a learned potential, and not DFT (175 atoms): 2 s on one shared H100.", "rev-vdW-DF2 relaxation of a slab in our DFT code, 4 runs (175 atoms): 168 to 831 s each on 16 vCPUs (AMD EPYC, Intel Xeon).", "rev-vdW-DF2 single point on a slab in our DFT code, with a search for lower electronic states, 2 runs (175 atoms): 68 to 328 s each on 16 vCPUs (AMD EPYC).", "a search for a fragment's poses with the learned potential PET-MAD (159 atoms): 1,944 s on 16 vCPUs (AMD EPYC).", "a search for a step's saddles with the learned potential PET-MAD, 3 runs (159 to 208 atoms): 3,225 to 6,173 s each on 16 vCPUs (AMD EPYC, Intel Xeon).", "a search for a fragment's poses among spectators with the learned potential PET-MAD (208 atoms): 2,173 s on 16 vCPUs (Intel Xeon).", "rev-vdW-DF2 search for a saddle and its ends in our DFT code, with the learned potential PET-MAD choosing the steps, 3 runs (208 atoms): 1,184 to 3,940 s each on 16 vCPUs (AMD EPYC, Intel Xeon).", "r²SCAN+rVV10 single point on a slab in our DFT code, with a search for lower electronic states (175 atoms): 712 s on 16 vCPUs (Intel Xeon).", "optB88-vdW single point on a slab in our DFT code, with a search for lower electronic states (175 atoms): 215 s on 16 vCPUs (Intel Xeon).", "RPBE single point on a slab in our DFT code, with a search for lower electronic states (175 atoms): 145 s on 16 vCPUs (Intel Xeon).", "rev-vdW-DF2 single point on a slab in our DFT code, with a search for lower electronic states (208 atoms): 253 s on 32 vCPUs (AMD EPYC).", "r²SCAN+rVV10 single point on a slab in our DFT code, with a search for lower electronic states (208 atoms): 181 s on 32 vCPUs (AMD EPYC).", "optB88-vdW single point on a slab in our DFT code, with a search for lower electronic states (208 atoms): 55 s on 32 vCPUs (AMD EPYC).", "RPBE single point on a slab in our DFT code, with a search for lower electronic states (208 atoms): 54 s on 32 vCPUs (AMD EPYC).", "rev-vdW-DF2 force constants of an adsorbate by finite differences in our DFT code, 6 runs (208 atoms): 1,354 to 2,315 s each on 16 vCPUs (AMD EPYC, Intel Xeon)."]}